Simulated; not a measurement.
{"formula": "LaAu3Al7", "space_group": "R-3c", "property": "electric field gradients and quadrupole couplings", "method": {"name": "r²SCAN", "program": "dft", "known_error": "These runs use's own PAW data, which differ from the ground state's."}, "notes": ["The gradients are for atoms at rest. Vzz is the tensor's principal value of largest size. A coupling is the size of eQVzz/h, for the isotope's tabulated quadrupole moment Q (Stone, IAEA, INDC(NDS)-0833, 2021). A site's number counts its element's sites in the structure's order.", "Spin–orbit coupling is left out, which can move the gradients at and beside Au. In our tests it moved some heavy elements' by next to nothing, and Bi's in Bi₂Se₃ by over half."], "caution": "Some of these results are doubtful; see the notes after them.", "structure": {"cell": {"a": 8.153, "c": 21.215}, "sites": [["La", "6b", 0, 0, 0], ["Au", "18e", 0.3208, 0, 0.25], ["Al", "6a", 0, 0, 0.25], ["Al", "36f", 0.0096, 0.2031, 0.1372]], "relaxed_in": "r²SCAN", "starting_structure": "a guess, made by putting other elements into another crystal's structure, and relaxing or resizing it with learned potentials"}, "values": {"sites": {"La": {"Vzz_1e21_V_per_m2": 3.35, "asymmetry": 0.0, "isotope": "139La", "quadrupole_coupling_size_MHz": 16.7, "highest_NQR_line_MHz": 3.57}, "Au": {"Vzz_1e21_V_per_m2": -6.99, "asymmetry": 0.66, "Vzz_axis": "at 23° to its shortest bond (to Al)", "isotope": "197Au", "quadrupole_coupling_size_MHz": 92.5, "highest_NQR_line_MHz": 49.4}, "Al1": {"Vzz_1e21_V_per_m2": -0.4, "asymmetry": 0.0, "isotope": "27Al", "quadrupole_coupling_size_MHz": 1.43, "highest_NQR_line_MHz": 0.428}, "Al2": {"Vzz_1e21_V_per_m2": 2.14, "asymmetry": 0.78, "isotope": "27Al", "quadrupole_coupling_size_MHz": 7.58, "highest_NQR_line_MHz": 2.08}}}, "ground_state": {"method": "r²SCAN", "program": "dft", "energy_above_hull_meV_per_atom": 31, "magnetic_order": "none"}, "notes_on_the_results": {"notes": ["At Au, a coarser mesh of k-points changes the gradient by 5%.", "By Löwdin's projections in the DFT code, Au's d orbitals hold 9.49 electrons, and dxy + dx²−y² − (dxz + dyz)/2 − dz² is 0.00, with z along the axis of Vzz. These counts move charge from anions to cations, so they compare only between sites with like neighbours, and to about 0.03 electron. A positive imbalance makes Vzz more positive, but uneven p orbitals, which aren't counted, often outweigh it.", "The gradient at Au is less sure than the known error says. Those of linear gold(I) were 11 to 38% too small, and those of square-planar gold(III) up to 1.9 mm/s off, most of all where the measured one is near zero.", "At La, Al1 and Al2, a coarser mesh of k-points may change the gradient by up to a quarter, or by 0.04 × 10²¹ V/m² where it is small."]}, "run_times": {"this_property": ["r²SCAN single point with electric field gradients (22 atoms, 448 k-points): 2.5 min on 4 vCPUs (Intel Xeon).", "r²SCAN single point with electric field gradients on a coarser k-mesh as a check (22 atoms, 6×6×6 k-mesh): 44 s on 4 vCPUs (Intel Xeon).", "r²SCAN single point (22 atoms, 6×6×6 k-mesh): 12 s on 16 vCPUs (AMD EPYC).", "Together these used 16 vCPU-minutes."]}}